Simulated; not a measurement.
{"formula": "C5H3Br2HgI2N", "space_group": "C2/c", "property": "relaxed structure and formation energy", "method": {"name": "r²SCAN+rVV10", "program": "dft", "known_error": "On molecular and organic crystals with hydrogen in our tests, none with a Hubbard U, it put 14 formation energies 0.1 eV per atom below their measured enthalpies, and made volumes 5% too small, on average. Its competing phases and elements may have used any of our builds. Put on one zero, their energies agreed within 0.13 meV per atom in nine of ten, but about one magnetic run in fifty ended in another state."}, "notes": ["A learned potential took the relaxation's first steps, and DFT finished it. No distortion of lower symmetry was looked for, except any that an order of spins or orbitals brings, so the crystal may be unstable against one.", "The values with spin–orbit coupling rest on a further run, with no atom moved. All the others leave it out.", "The hull is built from a list of measured and predicted phases of these elements, in the same method. Most of those were relaxed by a learned potential and then loosely by DFT, which in a few left the potential's cell as it was.", "The formation energy leaves out zero-point energy, which matters with so much hydrogen.", "An organic compound can lie far above the hull and still keep, since its bonds change only over high barriers.", "The groups are judged by their atoms' distances, and leave out bonds to metals.", "A label such as C1 counts that element's sites, in the structure's order.", "Our list of phases has no other structure of this formula, so none was compared.", "The gap in r²SCAN+rVV10 is typically 20 to 30% too narrow, by our tests.", "With spin–orbit coupling a gap in r²SCAN+rVV10 is usually too narrow, so it needn't be nearer the real one than the gap without."], "caution": "Some of these results are doubtful; see the notes after them.", "structure": {"cell": {"a": 30.925, "b": 4.259, "c": 18.733, "beta": 115.47}, "sites": [["Hg", "8f", 0.1052, 0.0926, 0.4809], ["C", "8f", 0.0944, 0.045, 0.1514], ["C", "8f", 0.1054, 0.0547, 0.2314], ["C", "8f", 0.1464, 0.0911, 0.7861], ["C", "8f", 0.1617, 0.2556, 0.6762], ["C", "8f", 0.1747, 0.2477, 0.7569], ["N", "8f", 0.1224, 0.1087, 0.6254], ["H", "8f", 0.063, 0.1611, 0.1075], ["H", "8f", 0.1559, 0.0829, 0.8489], ["H", "8f", 0.1829, 0.38, 0.6518], ["I", "8f", 0.0325, 0.3151, 0.9302], ["I", "8f", 0.1818, 0.4064, 0.4909], ["Br", "8f", 0.064, 0.2642, 0.2659], ["Br", "8f", 0.2314, 0.4478, 0.8277]], "relaxed_in": "r²SCAN+rVV10", "before_relaxation": {"source": "a measured one from the Crystallography Open Database", "space_group": "C2/c", "cell": {"a": 31.509, "b": 4.307, "c": 19.009, "beta": 115.7}, "sites": [["Hg", "8f", 0.106, 0.0754, 0.485], ["C", "8f", 0.0942, 0.044, 0.1539], ["C", "8f", 0.1039, 0.042, 0.2312], ["C", "8f", 0.1444, 0.091, 0.7863], ["C", "8f", 0.1622, 0.234, 0.6791], ["C", "8f", 0.1735, 0.2337, 0.7578], ["N", "8f", 0.1229, 0.0967, 0.6278], ["H", "8f", 0.0658, 0.15, 0.1166], ["H", "8f", 0.1524, 0.0857, 0.8422], ["H", "8f", 0.1833, 0.3354, 0.6606], ["I", "8f", 0.0354, 0.3185, 0.9359], ["I", "8f", 0.1799, 0.3772, 0.4928], ["Br", "8f", 0.0621, 0.2441, 0.2634], ["Br", "8f", 0.2293, 0.428, 0.8288]]}}, "values": {"formation_energy_eV_per_atom": -0.015, "energy_above_hull_meV_per_atom": 278, "cohesive_energy_eV_per_atom": 4.08, "band_gap_eV": 2.57, "gap_is_direct": false, "least_direct_gap_eV": 2.85, "density_g_per_cm3": 4.12, "volume_Å3_per_atom": 19.89, "magnetic_order": "none", "formation_energy_with_spin_orbit_eV_per_atom": -0.013, "band_gap_with_spin_orbit_eV": 2.46, "least_direct_gap_with_spin_orbit_eV": 2.73, "covalent_groups_of_non_metals_per_formula_unit": {"C5H3Br2N": 1}, "dimensions_of_bonding": 1, "is_polar": false, "nearest_neighbours_Å": {"C–H": 1.08, "C–N": 1.33, "C–C": 1.39, "C–Br": 1.89, "Hg–N": 2.52, "Hg–I": 2.65}, "neighbours": {"Hg": "1 N at 2.52 Å and 3 I (1 at 2.65, 1 at 2.67 and 1 at 3.24 Å) [HgNI₃, with angles of 92 to 160°; 1 more I at 3.72 Å]", "C1 and C4": "1 H at 1.09 Å, 1 N at 1.33 Å and 1 C at 1.39 Å (N–C–C 121°)", "C2 and C5": "2 C at 1.39 Å (120° apart) and 1 Br at 1.89 Å", "C3": "1 H at 1.08 Å and 2 C at 1.39 Å (C–C–C 117°)", "N": "2 C at 1.33 Å (120° apart) and 1 Hg at 2.52 Å", "H1, H2 and H3": "1 C at 1.08 to 1.09 Å", "I1": "2 Hg at 2.67 and 3.24 Å (92° apart)", "I2": "1 Hg at 2.65 Å", "Br1 and Br2": "1 C at 1.89 Å"}, "shortest_distances_of_other_pairs_Å": {"Hg–C": 3.38}, "lowest_mixture_of_other_formulas": [{"formula": "C", "share_of_atoms": 0.357}, {"formula": "NH4Br", "space_group": "P-43m", "share_of_atoms": 0.321, "formation_energy_eV_per_atom": -0.6, "structure_is_from": "the Materials Project"}, {"formula": "HgBr2", "space_group": "Cmc2_1", "share_of_atoms": 0.134, "formation_energy_eV_per_atom": -0.542, "structure_is_from": "the Materials Project"}, {"formula": "I2", "share_of_atoms": 0.089}, {"formula": "HgI2", "space_group": "Cmc2_1", "share_of_atoms": 0.08, "formation_energy_eV_per_atom": -0.332, "structure_is_from": "the Materials Project"}, {"formula": "N2", "space_group": "P4_2/mnm", "share_of_atoms": 0.018, "formation_energy_eV_per_atom": -0.047, "structure_is_from": "the Materials Project"}], "energy_above_that_mixture_meV_per_atom": 278}, "measured": ["Measured at an unlisted temperature: a = 31.509 Å, b = 4.307 Å, c = 19.009 Å and β = 115.70° (Hu et al., CrystEngComm, 2007; COD 7202785). The relaxed volume is 4.2% smaller. In the measured cell, the relaxed fractional coordinates put every atom but H within 0.15 Å of its measured place, and every H within 0.26 Å. A measured place of H is often rough, above all where it was found with X-rays, which hardly see H and put it too near the atom that it is bonded to.", "Measured: volume 20.76 Å³/atom (293 K, diffraction)."], "notes_on_the_results": {"notes": ["Through its 1 N and 3 I, Hg shares corners with 2 Hg (Hg–I–Hg 92°). That count leaves out C and Br.", "The strongest bonds, judged by their lengths, form chains, and the shortest contact between those is H–Br at 3.11 Å. Between atoms other than H it is C–Br at 3.59 Å.", "The formation energy is relative to solid Hg, graphite, N₂ molecules, H₂ molecules, solid I₂ and solid Br₂.", "No moments survive from a start with parallel spins.", "The band gap is indirect, from Γ to the zone-boundary point k = (0.5, 0.5, −0.5). The least direct gap lies at Γ. Here k is in the reciprocal axes of the conventional cell.", "Its band edges weren't searched for again with spin–orbit coupling, so its gap with that may be too wide."]}, "run_times": {"relaxation_and_ground_state": ["The learned potential PET-MAD, first guess at the structure, which DFT may not use (56 atoms): 22 s on 4 vCPUs (AMD EPYC).", "r²SCAN+rVV10 single point, 2 runs (56 atoms, 12 k-points): 9 s and 34 s (spin-polarised) on 16 vCPUs (Intel Xeon).", "r²SCAN+rVV10 relaxation, 2 runs (56 atoms): 46 s (45 k-points, 2 steps) and 48 s (12 k-points, 10 steps) on 16 vCPUs (Intel Xeon).", "r²SCAN+rVV10 single point with band energies, 3 runs (56 atoms, 12 k-points): from 38 s (bands at 26 k-points) to 47 s (bands at 27 k-points) on 16 vCPUs (Intel Xeon), summing to 2.2 min.", "r²SCAN+rVV10+SOC single point with band energies (56 atoms, 12 k-points, bands at 11 k-points): 56 s on 16 vCPUs (Intel Xeon).", "Together these used 88 vCPU-minutes."]}}